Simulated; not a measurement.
{"formula": "Hf2Ti4In3", "space_group": "C2/m", "property": "orbital make-up of the electronic states", "method": {"name": "r²SCAN, with Löwdin's projections of the states", "program": "our DFT code", "known_error": "In our tests on 61 crystals, our DFT code and VASP agreed within 0.05 eV on a centre and 1 point on a share nine times in ten, but another choice of orbitals often changes a share by 10 to 60% of itself, and typically moves a centre by 0.1 eV, or by 0.3 for an early metal's d and 0.7 for a metal's p."}, "notes": ["Our DFT code projects the states on free atoms' orbitals, made orthogonal by Löwdin's method, and our own script averages over energy, so counts and shares are approximate.", "A shell's centre is the mean energy of the middle 80% of its filled states, over all its element's atoms, and its marks are the means around their 10% and 90% points. Its count includes its share of the bonds, so a formally empty shell has one too.", "Energies are from the Fermi level, and states are counted down to −17 eV. A shell may have gaps between its marks, so its centre is a mean and needn't be a level. Weight in a distant band can pull a mark far out, and the centre too.", "Densities of states are of both spins, and are converged to about 5%, except beside narrow peaks and in dips. Those at the Fermi level are averaged over about 0.1 eV, so beside a steep edge they take in its tail.", "The rest of the states lies in shells that aren't named, such as most elements' outer s, or in no orbital, as between the atoms. Most metals' empty p shells aren't projected on, so their neighbours' counts and shares take in part of that weight.", "These states are calculated without spin–orbit coupling, which would split Hf 5d and In 5p.", "The remaining notes are on the crystal's structure and ground state.", "r²SCAN can give a metal moments that are too large, or that the real one lacks, and can choose the wrong order."], "caution": "The crystal's structure or ground state is in some doubt; see the notes after the results.", "structure": {"cell": {"a": 15.002, "b": 3.236, "c": 7.922, "beta": 111.78}, "sites": [["Hf", "4i", 0.3343, 0, 0.0011], ["Ti", "4i", 0.1987, 0, 0.3355], ["Ti", "4i", 0.4619, 0, 0.6689], ["In", "2a", 0, 0, 0], ["In", "4i", 0.1358, 0, 0.6564]], "relaxed_in": "r²SCAN", "starting_structure": "a calculated one from the Alexandria database"}, "values": {"filled_shells": {"Hf 5d": {"electrons_per_atom": 3.1, "centre_eV": -1.56, "lower_mark_eV": -4.5, "upper_mark_eV": -0.4}, "Ti 3d": {"electrons_per_atom": 2.9, "centre_eV": -1.1, "lower_mark_eV": -3.1, "upper_mark_eV": -0.3}, "In 5s": {"electrons_per_atom": 1.1, "centre_eV": -6.09, "lower_mark_eV": -7.9, "upper_mark_eV": -3.0}, "In 5p": {"electrons_per_atom": 2.5, "centre_eV": -2.53, "lower_mark_eV": -5.6, "upper_mark_eV": -0.7}}, "states_at_the_fermi_level_per_eV_per_atom": 0.49, "mean_states_per_eV_per_atom_in_ranges_from_the_fermi_level": {"−1.5 to 0 eV": 1.11, "−0.3 to 0 eV": 0.71, "0 to 0.3 eV": 0.53, "0 to 1.5 eV": 0.88}, "shares_at_the_fermi_level_percent": {"Ti 3d": 61, "Hf 5d": 22, "In 5p": 10, "In 5s": 1, "the rest": 7}, "states_at_the_fermi_level_per_eV_per_atom_of_its_element": {"Hf 5d": 0.48, "Ti 3d": 0.66, "In 5s": 0.01, "In 5p": 0.15}}, "ground_state": {"method": "r²SCAN", "program": "our DFT code", "energy_above_hull_meV_per_atom": 27, "magnetic_order": "antiferromagnetic"}, "notes_on_the_results": {"notes": ["Within 1.5 eV of the Fermi level the density of states, per eV and atom and averaged over about 0.1 eV, is highest (1.51) at −0.65 eV. It stays above half of that from −1.38 to −0.18 eV. Within 1.5 eV of the Fermi level it is lowest (0.49) at the Fermi level.", "The remaining notes are on the crystal's structure and ground state.", "In its magnetic order, a distortion strains the crystal by up to 0.4% and shifts atoms by up to 0.01 Å, which is averaged out in the structure that is given."]}, "run_times": {"this_property": ["Our DFT code, r²SCAN single point with density of states (18 atoms, 150 k-points, 990-point k-mesh for the density of states, spin-polarised): 4.7 min on 16 vCPUs (AMD EPYC)."]}}